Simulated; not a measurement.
{"formula": "TiVW6", "space_group": "P4/mmm", "property": "plasma frequency and Fermi velocity", "method": {"name": "r²SCAN", "program": "The DFT code and BoltzTraP2 26.3.1", "known_error": "In our tests on 28 metals, its plasma frequencies missed the measured ones by 13% in the median and were mostly too high, most of all in the magnets Fe and FeSn, at 1.7 and 2.6 times the measured."}, "notes": ["BoltzTraP2 interpolated the bands from 168 irreducible k-points. The sums over the Fermi surface are at 300 K, without spin–orbit coupling. The plasma frequency is Drude's, unscreened. All electrons are taken to have one mean free path λ, which isn't calculated. Correlations that make electrons heavier are left out."], "structure": {"cell": {"a": 4.437, "c": 6.292}, "sites": [["Ti", "1a", 0, 0, 0], ["V", "1d", 0.5, 0.5, 0.5], ["W", "1b", 0, 0, 0.5], ["W", "1c", 0.5, 0.5, 0], ["W", "4i", 0, 0.5, 0.2536]], "relaxed_in": "r²SCAN", "starting_structure": "a calculated one from the Open Quantum Materials Database"}, "values": {"plasma_frequency_eV": 6.77, "rms_fermi_velocity_1e5_m_per_s": 7.48, "resistivity_times_mean_free_path_1e-16_ohm_m2": 8.71, "lowest_plasma_frequency_eV": 6.68, "highest_plasma_frequency_eV": 6.94, "resistivity_times_mean_free_path_along_best_axis_1e-16_ohm_m2": 8.64, "resistivity_times_mean_free_path_along_worst_axis_1e-16_ohm_m2": 8.74}, "ground_state": {"method": "r²SCAN", "program": "dft", "energy_above_hull_meV_per_atom": 19, "magnetic_order": "none"}, "notes_on_the_results": {"notes": ["The plasma frequency is 6.68 eV in the ab plane and 6.94 along c, with a root mean square of 6.77. On their own k-mesh, these sums have 0.49 states per eV and atom at the Fermi level.", "The resistivity times λ is 8.74 × 10⁻¹⁶ Ω m² in the ab plane and 8.64 along c, with a harmonic mean of 8.71."]}, "run_times": {"this_property": ["r²SCAN single point with band energies, 2 runs (8 atoms, 392 k-points): 12 s (bands at 72 k-points) and 16 s (bands at 168 k-points) on 4 vCPUs (AMD EPYC).", "r²SCAN single point with band energies (8 atoms, 392 k-points, bands at 320 k-points): 13 s on 16 vCPUs (AMD EPYC).", "BoltzTraP2, band interpolation and Boltzmann transport, 2 runs (8 atoms, 8 bands): 12 s (168 irreducible k-points) and 13 s (72 irreducible k-points) on 4 vCPUs (AMD EPYC).", "Together these used 7.0 vCPU-minutes."]}}